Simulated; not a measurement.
{"formula": "Rb3Sc2CrS6", "space_group": "C2/m", "property": "band gap", "method": {"name": "HSE06, without phonons or spin–orbit coupling", "program": "dft", "known_error": "In our tests on 44 magnetic insulators of 3d metals, HSE06 missed the measured gap, mostly an edge of absorption, by 0.7 eV on average, and was usually too wide."}, "notes": ["The least direct gap is taken within one spin.", "HSE06 can open a false gap in a magnetic chalcogenide, pnictide or intermetallic compound of V, Cr, Fe, Co or Ni that is really a metal, or make a real gap far too wide: in one of our tests three times the measured one.", "Excitations within a partly filled d shell can absorb light far below this gap.", "Coordinates of k are in the reciprocal axes of the conventional cell.", "The remaining notes are on the crystal's structure and ground state.", "r²SCAN can choose the wrong magnetic order, or give one to a crystal that really has none."], "caution": "The crystal's structure or ground state is in some doubt; see the notes after the results.", "values": {"band_gap_eV": 2.66, "gap_type": "indirect", "valence_top_at": "Γ", "conduction_bottom_at": "zone-boundary point k = (0, 1, 0)", "least_direct_gap_eV": 2.81, "least_direct_gap_at": "Γ"}, "structure": {"cell": {"a": 6.559, "b": 11.363, "c": 7.861, "beta": 106.19}, "sites": [["Rb", "2a", 0, 0, 0], ["Rb", "4g", 0, 0.33, 0], ["Sc", "4h", 0, 0.1664, 0.5], ["Cr", "2d", 0, 0.5, 0.5], ["S", "4i", 0.2404, 0, 0.6803], ["S", "8j", 0.2196, 0.3401, 0.6788]], "relaxed_in": "r²SCAN", "starting_structure": "a calculated one from the Alexandria database"}, "ground_state": {"method": "r²SCAN", "program": "dft", "energy_above_hull_meV_per_atom": 20, "band_gap_eV": 2.01, "magnetic_order": "ferromagnetic", "kind_of_order_is_decided_in_this_method": false}, "notes_on_the_results": {"notes": ["Both edges belong to the majority spin.", "The remaining notes are on the crystal's structure and ground state.", "The magnetic order is undecided, since the lowest states are too close to rank with confidence.", "The gap depends on the order: in r²SCAN and on the same k-points, another state, with opposed spins and no net moment, has a gap that is 0.06 eV wider."]}, "run_times": {"this_property": ["HSE06 single point with band energies (12 atoms, 30 k-points, bands at 5 k-points, spin-polarised): 20 s on 16 vCPUs (AMD EPYC)."]}}